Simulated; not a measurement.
{"formula": "Ra2B5O9I", "space_group": "Pnn2", "property": "point defect", "of": {"defect": "Te on I's site", "site": ["I", "2a", 0, 0, 0.6393]}, "method": {"name": "r²SCAN supercell at one k-point, searched from several starting structures in PBEsol, corrected for its size, and set against HSE06's band edges", "program": "VASP 6.6.1, with our DFT code for the band edges and the permittivity, and pydefect 0.10.1 for the correction", "known_error": "Twenty-four acceptors' levels were 0.26 eV from measured ones on average, and mostly too deep; formation energies were 0.5 eV off for Schottky and Frenkel pairs, nearly all in halides, and a like calculation of neutral oxygen vacancies was 0.8 eV off."}, "notes": ["The band edges are HSE06's, by our DFT code, 5.3 eV apart. Aligned by the mean electrostatic potential, HSE06's valence-band top lies 0.50 eV below r²SCAN's, and its conduction-band bottom 0.17 eV above r²SCAN's, whose gap is 4.68 eV with the supercell's settings. These values leave out spin–orbit coupling, which narrows the ground state's gap by 0.15 eV. Unless it is said below, a deep level stays put while those edges move, so its depth changes by that edge's shift.", "The remaining notes are on the crystal's structure and ground state.", "Nearly all the compounds of Ra from which the hull is built are copies of like elements' compounds, so a missing competing phase is likelier than usual.", "The gap in r²SCAN is typically 20 to 30% too narrow, by our tests.", "With spin–orbit coupling a gap in r²SCAN is usually too narrow, so it needn't be nearer the real one than the gap without."], "caution": "Some of these results are doubtful; see the notes after them.", "structure": {"cell": {"a": 12.027, "b": 11.881, "c": 6.745}, "sites": [["Ra", "4c", 0.0218, 0.2125, 0], ["Ra", "4c", 0.2235, 0.5451, 0.1549], ["B", "4c", 0.0477, 0.7324, 0.4697], ["B", "4c", 0.1763, 0.2963, 0.5], ["B", "4c", 0.216, 0.7156, 0.6782], ["B", "4c", 0.232, 0.8121, 0.3431], ["B", "4c", 0.2571, 0.9851, 0.1334], ["O", "4c", 0.062, 0.2763, 0.418], ["O", "4c", 0.0923, 0.7193, 0.654], ["O", "4c", 0.1212, 0.7542, 0.3134], ["O", "4c", 0.1851, 0.2625, 0.7092], ["O", "4c", 0.1997, 0.4193, 0.4837], ["O", "4c", 0.2168, 0.9342, 0.3009], ["O", "4c", 0.2417, 0.7301, 0.8853], ["O", "4c", 0.2432, 0.0989, 0.0977], ["O", "4c", 0.2326, 0.3, 0.0496], ["I", "2a", 0, 0, 0.6393], ["I", "2b", 0, 0.5, -0.1325]], "relaxed_in": "r²SCAN", "starting_structure": "a guess, made by putting other elements into a known structure and scaling its cell"}, "values": {"stable_charges": null, "transition_levels": null, "formation_energy_with_fermi_level_at_valence_band_top_eV": null, "formation_energy_with_fermi_level_in_mid_gap_eV": null}, "ground_state": {"method": "r²SCAN", "program": "our DFT code", "energy_above_hull_meV_per_atom": 8, "magnetic_order": "none"}, "notes_on_the_results": {"notes": ["Charges from +3 to −1 were calculated, in a supercell of 136 atoms whose images lie 13.5 Å apart. There, at one mean-value k-point, away from Γ, VASP relaxed 19 defect structures with PBEsol, and then, with r²SCAN, the best at each charge that the defect held. A relaxation stops, often at its first step in the second functional, once it is predicted to gain under 4 meV more in the first or 8 meV in the second, and that gain is counted. One that runs out of steps may have up to 50 meV left. The size correction (after Kumagai and Oba) uses a static permittivity of 6.8 to 7.4 by axis. Of two sites it is on the one that is lowest at a charge of −1, by 0.19 eV in PBEsol. Its other charges were started only there, and on another site its levels may differ.", "The defect's levels aren't settled, since at a charge of +3 a run didn't finish or didn't settle.", "The study goes on without counting those runs of the defect, so none of the numbers below is settled. As the Fermi level rises through the gap, the defect's charge goes from +3 to +1, then 0, then −1. (+3/+1) lies 0.85 eV above the valence-band top and 4.50 eV below the conduction-band bottom. It takes more than one electron at once (negative U), and there the charge +2 lies 0.30 eV higher. (+1/0) lies 1.85 eV above the valence-band top and 3.49 eV below the conduction-band bottom. (0/−1) lies 2.34 eV above the valence-band top and 3.01 eV below the conduction-band bottom. A missing state could only deepen the acceptor level.", "At a charge of −1, it has 4 Ra at 3.27 to 3.41 Å, 4 B at 3.45 to 4.14 Å and 12 O at 3.58 to 4.07 Å, where I had 4 Ra at 3.37 to 3.52 Å, 4 B at 3.43 to 4.09 Å and 12 O at 3.52 to 4.04 Å. At a charge of 0, with one unpaired electron and 79% of the atoms' spin on one Te, it has 4 B at 3.36 to 4.03 Å, 4 Ra at 3.39 to 3.58 Å and 12 O at 3.41 to 4.02 Å, where I had 4 Ra at 3.37 to 3.52 Å, 4 B at 3.43 to 4.09 Å and 12 O at 3.52 to 4.04 Å. At a charge of +1, it has 12 O at 2.05 to 4.18 Å, 4 B at 2.93 to 4.05 Å and 4 Ra at 3.41 to 3.69 Å, where I had 4 Ra at 3.37 to 3.52 Å, 4 B at 3.43 to 4.09 Å and 12 O at 3.52 to 4.04 Å, and one O atom has moved 1.5 Å towards the defect's site. At a charge of +3, it has 9 O at 2.06 to 3.86 Å and 4 B at 2.80 to 3.99 Å, where I had 4 Ra at 3.37 to 3.52 Å, 4 B at 3.43 to 4.09 Å and 12 O at 3.52 to 4.04 Å (of which 4 Ra are now 3.62 to 5.13 Å away and 4 O are now 4.16 to 4.71 Å away), and lies 2.0 Å off the site, and one O atom has moved 2.0 Å towards the defect's site.", "Formation energy, not settled: 0.80 eV with the Fermi level in mid-gap (−2.41 eV at the valence-band top and −1.88 eV at the conduction-band bottom), under the conditions of growth that favour the defect most, with chemical potentials, counted from the elements at 0 K, of −0.06 eV for Te and −1.12 eV for I, in equilibrium with solid RaI₂ (structure by analogy), solid RaTe (structure by analogy) and solid RaTe₃ (structure by analogy). Where the energy is below zero, the defect would form until it had moved the Fermi level. These energies put the crystal 8 meV per atom above its competing phases of other formulas, which is within the functional's error, so it is taken as level with them, which narrows the chemical potentials' range or fixes them.", "At a charge of 0 the defect can capture an electron from the conduction-band bottom, which frees 3.01 eV. Its luminescence isn't settled, since its levels aren't, so these numbers are only for information. The atoms then move, by 4.4 amu^½ Å in mass-weighted distance, and give 0.70 eV to phonons, so the emission peaks at 2.30 eV. Of that relaxation, 0.29 eV is the correction for the cell's size, mostly for the ions' polarisation beyond it. The motion and its forces are only those within the cell. By the forces that set off that motion, the phonons' mean energy is 62 meV, and so the Huang–Rhys factor is 11. That makes the band 0.49 eV wide at half its height in the cold, and 0.54 eV at 300 K. The two states' parabolas cross 1.9 eV up, which is the classical barrier to capture without light. Any error in HSE06's gap passes into these energies.", "At a charge of +3 at least one starting structure didn't settle, or rearranged the whole cell, and is left out.", "At a charge of +3 it has moved so far that it is really an interstitial beside a vacancy. Only the nearest neighbours are listed, so longer bonds may be left out.", "The remaining notes are on the crystal's structure and ground state.", "The crystal's relaxation moved far from the starting structure.", "The ground state's band edges weren't searched for again with spin–orbit coupling, so its gap with that may be too wide."]}, "run_times": {"this_property": ["Our DFT code, r²SCAN single point (68 atoms, 12 k-points): 42 s on 16 vCPUs (Intel Xeon).", "Our DFT code, HSE06 single point with band energies (68 atoms, 4 k-points, bands at 1 k-point): 6.4 min on 32 vCPUs (Intel Xeon).", "Our DFT code, r²SCAN single point with band energies (68 atoms, 45 k-points, bands at 4 k-points): 2.2 min on 16 vCPUs (Intel Xeon).", "Our DFT code, r²SCAN DFPT Γ-point phonons, permittivity and Born charges with their ground state (68 atoms, 12 k-points, 96-point k-mesh for the field's response in a reduced basis): 90 min on 32 vCPUs (Intel Xeon).", "pydefect, finite-size charge corrections, 25 runs: 2 to 3 s each on 4 vCPUs, summing to 56 s.", "Its runs, timed or not, include those on the perfect crystal, and any on an element, but not those behind its hull of competing phases."]}}